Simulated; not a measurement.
{"fragment": "cyclo[CH2CH2CH2CHCH]", "formula": "C5H8", "face": "β-Mo₂N(001)", "about": "Part of a network of reactions for the thermal atomic layer deposition of Mo2N on itself. The slab was cut from the crystal at rev-vdW-DF2's lattice (a = 4.244, c = 7.987 Å), and is 10.3 Å thick, with its lowest 67% of atoms held and Mo and N outermost. In rev-vdW-DF2 it had the lowest surface energy of 12 endings with the film's own formula, of 8 low-index faces that aren't polar, each in its smallest cell. In rev-vdW-DF2's tests of this slab with Cl, CO and an adatom, a finer k-mesh than the energies' moved an energy of adsorption by up to 0.03 eV (1.3%), a wider cell (where the site was the same) by 0.01 eV (0.4%), and more held layers by 0.01 eV (0.6%), where the percentages are of those energies' mean size. In rev-vdW-DF2 3.5% of the bulk crystal's phonon modes are imaginary, down to 125i cm⁻¹, so it may distort, though this slab didn't. By that functional's static energies this ending would take up more N wherever the film is stable, so a lone fragment here binds to a face that would probably be partly covered. Vibrations are taken on a rigid slab, so by the reduced mass the stretch of a bond to one of its N, other than H's, can be a quarter or more too low. The film is taken to be this form of the crystal, though it may grow in another, or be amorphous.", "method": "Plane-wave PAW DFT. rev-vdW-DF2 made the structures and vibrations, from starts that learned potentials proposed, and r²SCAN+rVV10, optB88-vdW and RPBE are single points on those structures. optB88-vdW is close kin to rev-vdW-DF2, so their agreement shows little, and RPBE has no dispersion, so it binds large fragments too weakly. A star marks what is adsorbed. Each fragment is alone in its cell on a clean face, where a film that grows is crowded and rough. Energies are electronic, with no zero-point energy unless they say so. The slab is Mo72N36, with its lowest 72 atoms held, in a cell of 1.08 nm² by 27.5 Å, with a dipole correction. Its k-mesh is 2×2 shifted for structures and 3×3 shifted for energies, which are extrapolated from a Gaussian smearing of 0.2 eV. Each energy had a search for lower electronic states. rev-vdW-DF2's also tested for a magnet, and the other methods have spin only where it found one. Free molecules and solids were relaxed in rev-vdW-DF2 too, in cells and meshes of their own, and each method has one cutoff for them and the slab. Atoms count as bonded within 1.22 times the sum of their covalent radii plus 0.1 Å, and hollows of different stacking aren't told apart. Wavenumbers are with the slab held still, so by the reduced mass the stretch of a bond to one of its atoms is too low, by up to about half where that atom is much the lighter.", "search": "The learned potential PET-MAD relaxed 112 starts, which were made by docking it at random sites. It then tried 96 changes to the lowest. Another learned potential relaxed 144 more starts. DFT relaxed 4 of the proposed structures.", "known_errors": ["Against 9 binding energies of H, O and small molecules on Ru, Rh and Ir, derived from measurements, the mean absolute error was 0.33 eV (29% of the mean size) in rev-vdW-DF2, 0.49 (43%) in r²SCAN+rVV10, 0.33 (29%) in optB88-vdW and 0.29 (25%) in RPBE. In rev-vdW-DF2, all of them were too strong. RPBE's error is mostly that of NH₃ and two alkanes, which it binds too weakly or not at all. In rev-vdW-DF2, 7 differences between them of over 0.2 eV (0.61 on average) were 25% off, and 100% had the right sign. So rev-vdW-DF2 missed our pass mark (0.2 eV and 25%, with differences under 50% off and 85% right in sign). Trends between faces are barely tested. No measured case had a halogen, a precursor or a large ligand, or was on Mo or a compound.", "A random 75 early fragments were searched again, about three times as hard and from another seed. In rev-vdW-DF2 that found a state over 0.1 eV lower (3% of a mean formation energy) in 6 of them, by at most 0.8 eV. The larger ones among them had had about 50 to 65 starts on PET-MAD, where later ones have 112."], "first_starts_that_became_something_else_on_PET-MAD": {"cyclo[CCH2CH2CH2CH]* + H*": 3}, "adsorption_energy_eV": {"reaction": "cyclo[CH2CH2CH2CHCH](g) → cyclo[CH2CH2CH2CHCH]*", "rev-vdW-DF2": -1.66, "r²SCAN+rVV10": -1.9, "optB88-vdW": -1.65, "RPBE": -0.25, "range": "1.65 eV, 121% of their mean size (0.25 eV without RPBE)", "signs": "agree"}, "formation_energy_eV": {"reaction": "5 CH4(g) → cyclo[CH2CH2CH2CHCH]* + 6 H2(g)", "rev-vdW-DF2": 3.15, "r²SCAN+rVV10": 3.52, "optB88-vdW": 3.15, "RPBE": 5.12, "range": "1.97 eV, 53% of their mean size (0.37 eV without RPBE)", "signs": "agree"}, "desorption": {"about": "Whole, by detailed balance with an ideal gas, assuming that every collision sticks with no barrier, on 15 sites a nm². It may react sooner. The adsorbate's atoms vibrate harmonically on a rigid slab, with imaginary modes and those under 50 cm⁻¹ raised to that, which understates the entropy of what is loosely bound.", "°C": [200, 300, 400], "rev-vdW-DF2_zero_point_change_on_adsorbing_eV": -0.04, "free_energy_of_adsorption_at_10_Pa_eV": {"rev-vdW-DF2": [-0.32, -0.03, 0.26], "r²SCAN+rVV10": [-0.56, -0.27, 0.01], "optB88-vdW": [-0.31, -0.02, 0.27]}, "log10_rate_constant_per_s": {"rev-vdW-DF2": [0.6, 3.7, 5.8], "r²SCAN+rVV10": [-2.0, 1.6, 4.0], "optB88-vdW": [0.7, 3.8, 5.9], "range": [2.7, 2.2, 1.9]}, "unbound_at_this_structure_or_too_weakly_bound_for_a_rate_in": ["RPBE"]}, "in_rev-vdW-DF2": {"bonded": "C to 1 Mo; C to 2 Mo; H to 1 Mo", "bonds_to_the_slab_Å": {"C1–Mo(s)": [2.21], "C3–Mo(s)": [2.34, 2.38], "H4–Mo(s)": [2.09]}, "own_bonds_Å": {"C1–C3": 1.48, "C3–H4": 1.14, "C3–C5": 1.53, "C5–C8": 1.53, "C1–C11": 1.53, "C8–C11": 1.54}, "bader_charge_e": -0.55, "bader_charges_e": {"C1": -0.22, "C3": -0.3, "C5": 0.05, "C8": 0.04, "C11": 0.05}, "work_function_eV": {"clean": 4.15, "with_it": 3.62}, "d_band_centre_of_the_bonded_atoms_when_clean_eV": -0.3, "largest_move_of_a_slab_atom_Å": 0.22, "wavenumbers_cm-1": "86 103 149 208 251 298 377 465 580 663 791 807 816 894 899 908 971 1003 1044 1060 1106 1131 1168 1189 1217 1242 1270 1299 1408 1411 1430 2486 2685 2728 2895 2905 2962 2991 3020", "poses_and_their_eV_above_it_on_the_structures_mesh": [["C to 1 Mo; C to 2 Mo; H to 1 Mo", 0.0], ["C to 2 Mo (×2); H to 1 Mo (×4); C to 1 Mo (×2)", 0.0], ["C to 2 Mo; H to 1 Mo (×2); C to 1 Mo", 0.02], ["C to 2 Mo; C to 1 Mo (×2); H to 1 Mo", 0.22]], "structure_Å": "C1 0.00 0.00 2.06; H2 1.04 -0.02 2.40; C3 -0.58 1.28 1.61; H4 0.14 2.17 1.74; C5 -1.90 1.47 2.36; H6 -1.70 2.02 3.30; H7 -2.71 2.06 1.87; C8 -2.35 0.04 2.69; H9 -2.90 -0.44 1.84; H10 -3.06 -0.01 3.53; C11 -1.03 -0.70 2.95; H12 -1.11 -1.78 2.75; H13 -0.75 -0.59 4.01; Mo(s) -0.13 -0.21 -0.13; Mo(s) -0.05 2.60 -0.29"}, "run_times": ["a search for a fragment's poses with the learned potential PET-MAD (121 atoms): 922 s on 16 vCPUs (Intel Xeon).", "relaxations with a learned potential, and not DFT (121 atoms): 24 s on one shared H100.", "rev-vdW-DF2 relaxation of a slab, 5 runs (108 to 121 atoms): 56 to 233 s each on 16 vCPUs (AMD EPYC, Intel Xeon).", "rev-vdW-DF2 single point on a slab, with a search for lower electronic states, 4 runs (108 to 121 atoms): 31 to 2,362 s each on 16 vCPUs (AMD EPYC, Intel Xeon).", "r²SCAN+rVV10 single point on a slab, with a search for lower electronic states, 2 runs (108 to 121 atoms): 222 to 227 s each on 16 vCPUs (AMD EPYC).", "optB88-vdW single point on a slab, with a search for lower electronic states, 2 runs (108 to 121 atoms): 95 to 164 s each on 16 vCPUs (Intel Xeon).", "RPBE single point on a slab, with a search for lower electronic states, 2 runs (108 to 121 atoms): 99 to 122 s each on 16 vCPUs (AMD EPYC, Intel Xeon).", "rev-vdW-DF2 force constants of an adsorbate by finite differences in the DFT code, 3 runs (121 atoms): 517 to 1,502 s each on 16 vCPUs (AMD EPYC, Intel Xeon)."]}